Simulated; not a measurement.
{"title": "A matched pair for the selective deposition of HfO₂: HfCl₄, with aniline as the inhibitor, on Cu(111) and on H-terminated cristobalite", "precursor": "HfCl₄ [hafnium tetrachloride]", "inhibitor": "aniline", "co-reactant": "H₂O [water]", "series": ["Selective deposition: HfCl₄ [hafnium tetrachloride], after aniline, on two surfaces. The first is bare Cu(111), and the second is each member in turn"], "method": "Plane-wave PAW DFT, on periodic slabs. Learned potentials quenched any glass and proposed the poses and paths, and r²SCAN+rVV10 refined the lowest, so it gives the structures, bond lengths and charges. The other functionals' energies are single points on those structures, with hybrids only where the slab has a gap. A lower pose or path may exist, and only a few sorts of first reaction were searched. On a layer those were up to three sorts at what is left of the surface, and one attack on the inhibitor.", "known_errors": "Such calculations failed our test of whether they predict a measured selectivity. A kinetic rule, which we fixed beforehand, turned their energies into a call of growth on one surface, on the other, or with no selectivity. It was right for 22 of 50 published cases (44%), where always saying “no selectivity” is right for 25. Of the 25 selective cases it got 6 and had 3 backwards, and it called 9 of the other 25 selective. Where all the functionals agreed it was right for 19 of 38. On 24 further cases it got 11, as does that same guess. This tests the slabs, the energies and that rule together, and says nothing of any one energy's accuracy. The simpler comparisons of rates that are given here weren't tested themselves, and neither they nor the methods' agreement should be read as a forecast of whether or where a film grows. Each surface is one small, ideal patch, which is taken to stay as it is. A rate is that of the most reactive site that was found, however scarce, so a face with few such sites can seem as reactive as one with many. Steps, grain boundaries, dirt, later reactions, the precursor's decomposition in the gas and the growth of nuclei are left out, so a ratio of first steps' rates isn't a film's selectivity. This method's transition states missed our check against measurements: r²SCAN+rVV10 put 18 of 19, mostly of small molecules on silicon and metals, lower against the gas than experiments do, and was off by 0.38 eV on average (76% of their mean size, or 3.7 decades in a rate at 250 °C), and rev-vdW-DF2 by 0.30 eV (59%). A second check judged r²SCAN+rVV10's mean errors by pass marks that we fixed beforehand. Its measurements are mostly of small molecules, and its desorptions mostly of weakly bound ones, near 200 K. The 55 free-energy barriers to desorption from metals were 22% off, mostly too high, which passes, but is no better than guessing one value for all (rev-vdW-DF2 was 30% off, mostly too low, and misses). Without Au and Ag r²SCAN+rVV10's error is 32%, which would miss. The 31 on bare oxides and graphite were 18% off, which passes (rev-vdW-DF2 was 29% off, and misses). The 20 prefactors of desorption were 1.5 decades off, mostly too high, which only just passes, but is no better than guessing one value for all. The 16 free-energy barriers to a first reaction on metals were 26% off, mostly too low, which misses (rev-vdW-DF2 was 26% off, mostly too low, and misses). The 14 free-energy barriers to a layer's decomposition on metals were 51% off, mostly too high, which misses, and is no better than guessing one value for all (rev-vdW-DF2 was 50% off, and misses). The worst was four times too high, in a perfect layer that left its fragments no free site, and 3 more layers gave no value. The 10 chances that a precursor reacts at a collision were 4.2 decades off, too high in 8, which misses, and is no better than guessing one value for all (rev-vdW-DF2 was 4.0 decades off, too high in 8, and misses). About half of those references are our estimates from the dose that saturates a face, whereas the calculation is for its best site. The 12 chances that H₂ or CH₄ reacts at a collision with a metal were 1.6 decades off, too high in 12, which passes (rev-vdW-DF2 was 1.0 decades off, too high in 10, and passes). The 43 full layers' densities were 27% off, which misses. On metals the outcome was right for 42 of 43 molecules that react on heating, and 18 of 27 that leave whole, which misses. Another 5 of its slowest cases hadn't ended. No rate was checked for a precursor of Mo, Ru or Hf, on a native oxide, or for any precursor on a layer.", "definitions": "Energies are electronic ones, in eV, with no zero-point term. A binding energy, a top and a reaction energy count from the surface and the molecule apart, and are negative where they lie lower. A reaction's top is its highest saddle, or what stands in for one, and its products may lie higher still. Its barrier is that top above the whole molecule's bound state, as it's given. No barrier was searched between that state and the gas or a path's start, so the desorption barrier is taken as the binding's size. A reaction's values are those of the site where its path was followed, and its product may lie lower at another. A table of the fastest reaction's rates takes each method's own fastest at each temperature. But on a layer each reaction's way in from the gas was followed too, and gives the top where it's the harder step. A layer's loss counts from the intact layer, with any co-reactant apart. It's that of one of the better-held molecules, so a weaker one may go sooner, and the last ones later. A method that has no value for it is given r²SCAN+rVV10's in the fates. Those and the uptakes are a freshly dosed layer's, before any co-reactant. A star marks what is bound to the surface, and ·H a molecule or ligand that has taken up a hydrogen.", "rates": {"about": "Rates are by transition-state theory, from each named method's energies on r²SCAN+rVV10's structures, with a value for each temperature. The spread is the range of the methods' logarithms. rev-vdW-DF2 and optB88-vdW are close kin, so their agreement shows little. Gases are ideal, with their translation, rigid rotation, symmetry number and spin. Calculated vibrations are r²SCAN+rVV10's harmonic ones, of the whole molecule and of the surface's light atoms that it engages. A small imaginary one counts as real, and any under 50 cm⁻¹ is raised to that. Vibrations from the clean face are r²SCAN+rVV10's harmonic ones for the same sort of state without the inhibitor, so they leave out any entropy that crowding takes. Estimated vibrations come from a rule of ours, which turns a gas's rigid motions into soft vibrations and is fitted to calculated ones, so their prefactors are only typical ones. On 919 calculated states, most of them outside that fit, it misses the free energy's thermal part by 12% on average (about 13-fold in a rate at 280 °C), and by far more with bulky ligands, so it's shifted to match a like calculated state where there is one. Every site is taken to cover 0.2 nm², to match the calculated one, to ignore its neighbours and to trap each molecule that strikes it while it's empty. Desorption follows from that by detailed balance. “At once” marks a constant over kT/h, about 10¹³ s⁻¹, where this theory fails and no spread is given. A reaction's rate is how fast an unreacted site is converted for good, if that were its only reaction. A product can fall back until its by-product leaves, or until a further step uses it up, which is assumed to take a second. Only the time that a site spends unreacted is counted, so a rate can exceed that step's. A layer's group that leaves as a molecule counts as lost only once it's in the gas. An H atom that splits off an arriving molecule on a metal is assumed not to return. The rate includes the wait for a molecule, so it can't exceed the collisions, and methods that all reach that limit may still differ on the barrier. Tunnelling, other conformers and a weakly bound molecule's free gliding are left out, so the spread isn't the whole error. These are single steps on an ideal face, and not rates of growth.", "celsius": [150, 250, 350], "pressures_Pa": {"precursor": 10, "inhibitor": 100, "co-reactant": 100}}, "surfaces": {"Cu(111)": {"is": "bare Cu(111)", "work_function_eV": {"r²SCAN+rVV10": 4.93}}, "H-terminated cristobalite": {"is": "α-cristobalite SiO₂(101) with 4.9 Si–H per nm²", "slab's_band_edges_from_the_vacuum_eV": {"r²SCAN+rVV10": {"highest_filled": -8.14, "lowest_empty": -0.74}, "HSE06-D3(BJ)": {"highest_filled": -8.93, "lowest_empty": -0.38}}}}, "precursor_on_the_clean_surfaces": {"Cu(111)": {"cell": "0.88 nm², 64 atoms before the gas, 4×4 k-points and 510 eV", "whole_molecule": {"held_by": "4 bonds between its Hf and the face's Cu and 3 bonds between its Cl and the face's Cu", "shortest_distances_Å": {"its Hf to the face's Cu": 2.51, "its Cl to the face's Cu": 2.43}, "its_most_stretched_bond": "Hf–Cl, by 8%", "bader_charge_of_the_bound_molecule_e": -0.3, "binding_energy_eV": {"r²SCAN+rVV10": -1.24, "rev-vdW-DF2": -0.72, "optB88-vdW": -0.78, "spread": "0.52 eV (42%)"}, "vibrations": "calculated", "desorption": {"log10_prefactor_per_second_at_250_C": 16.5, "log10_rate_constant_per_second": {"r²SCAN+rVV10": [3.0, 5.6, 7.4], "rev-vdW-DF2": [9.2, 10.6, 11.6], "optB88-vdW": [8.5, 10.1, 11.1], "spread": [6.2, 5.0, 4.2]}}}, "fastest_reaction_by_r²SCAN+rVV10_at_250_C": {"equation": "HfCl₄ → HfCl₃* + Cl*", "doubts": ["Some of these results are doubtful; see the notes after them."], "sort": "scission of its Hf–Cl bond", "lengths_at_its_top_Å": {"Hf–Cl, parting": 2.95}, "bader_charge_of_the_gas's_atoms_at_its_end_e": -0.21, "reaction_energy_eV": {"r²SCAN+rVV10": -1.19, "rev-vdW-DF2": -0.71, "optB88-vdW": -0.77, "spread": "0.48 eV (40%)"}, "vibrations": "calculated", "log10_prefactor_per_second_at_250_C": 12.8, "notes_on_the_results": {"doubts": ["By r²SCAN+rVV10 at 250 °C its product mostly falls back, so its rate rests on the assumed further step, and would be higher if that is quicker, as when its parts move apart on the metal or one of them desorbs."]}}}, "H-terminated cristobalite": {"cell": "1.63 nm², 104 atoms before the gas, 1×1 k-points and 540 eV", "whole_molecule": {"held_by": "no bond or hydrogen bond, going by distances", "shortest_distances_Å": {"its Cl to the face's Si": 3.61}, "bader_charge_of_the_bound_molecule_e": 0.01, "binding_energy_eV": {"r²SCAN+rVV10": -0.38, "rev-vdW-DF2": -0.33, "optB88-vdW": -0.51, "HSE06-D3(BJ)": -0.55, "ωB97M-V": -0.45, "spread": "0.22 eV (58%)"}, "vibrations": "calculated", "desorption": {"log10_rate_constant_per_second": {"r²SCAN+rVV10": [12.9, "at once", "at once"], "rev-vdW-DF2": ["at once", "at once", "at once"], "optB88-vdW": [11.4, 12.3, 12.9], "HSE06-D3(BJ)": [10.9, 11.9, 12.6], "ωB97M-V": [12.2, 13.0, "at once"]}}}, "fastest_reaction_by_r²SCAN+rVV10_at_250_C": {"equation": "Si–H* + HfCl₄ → Si–Cl* + HfHCl₃", "sort": "a swap of its Cl for the hydrogen of the face's Si–H", "lengths_at_its_top_Å": {"Si–H, parting": 2.07, "Si–Cl, forming": 2.11, "Hf–H, forming": 1.87}, "reaction_energy_with_the_by_product_in_the_gas_eV": {"r²SCAN+rVV10": 1.07, "rev-vdW-DF2": 1.07, "optB88-vdW": 1.07, "HSE06-D3(BJ)": 1.0, "ωB97M-V": 0.96, "spread": "0.11 eV (10%)"}, "desorption_barrier_of_the_by_product_eV": {"r²SCAN+rVV10": 0.53, "rev-vdW-DF2": 0.36, "optB88-vdW": 0.55, "HSE06-D3(BJ)": 0.6, "ωB97M-V": 0.59, "spread": "0.24 eV (45%)"}, "vibrations": "calculated", "log10_prefactor_per_second_at_250_C": 11.7}, "other_reactions": [{"equation": "HfCl₄ → HfCl₃* + Cl*, opening one of the face's Si–O bonds", "r²SCAN+rVV10": {"reaction_energy_eV": 0.64}, "notes_on_the_results": {"doubts": ["At 250 °C its product mostly falls back."]}}]}}, "inhibitor_on_the_clean_surfaces": {"Cu(111)": {"cell": "0.88 nm², 64 atoms before the gas, 4×4 k-points and 510 eV", "whole_molecule": {"held_by": "1 bond between its N and the face's Cu", "shortest_distances_Å": {"its N to the face's Cu": 2.21}, "bader_charge_of_the_bound_molecule_e": 0.06, "binding_energy_eV": {"r²SCAN+rVV10": -1.18, "rev-vdW-DF2": -0.86, "optB88-vdW": -0.96, "spread": "0.32 eV (27%)"}, "vibrations": "calculated", "desorption": {"log10_prefactor_per_second_at_250_C": 17.2, "log10_rate_constant_per_second": {"r²SCAN+rVV10": [4.3, 6.8, 8.4], "rev-vdW-DF2": [8.1, 9.8, 11.0], "optB88-vdW": [6.9, 8.9, 10.2], "spread": [3.8, 3.0, 2.6]}}}, "fastest_reaction_by_r²SCAN+rVV10_at_250_C": {"equation": "aniline → NHPh* + H*, by N–H scission", "doubts": ["Some of these results are doubtful; see the notes after them."], "sort": "scission of its N–H bond", "lengths_at_its_top_Å": {"N–H, parting": 1.62}, "bader_charge_of_the_gas's_atoms_at_its_end_e": -0.78, "reaction_energy_eV": {"r²SCAN+rVV10": -0.78, "rev-vdW-DF2": -0.26, "optB88-vdW": -0.29, "spread": "0.52 eV (67%)"}, "vibrations": "calculated", "log10_prefactor_per_second_at_250_C": 12.5, "notes_on_the_results": {"doubts": ["By r²SCAN+rVV10 at 250 °C its H could return within a second, so its rate holds only if that H is carried off.", "Its reaction energy is that of a lower form of the product, to which no way was calculated."]}}, "other_reactions": [{"equation": "aniline → C₆H₆N* + H*, by C–H scission", "r²SCAN+rVV10": {"reaction_energy_eV": -0.48}}]}, "H-terminated cristobalite": {"cell": "1.63 nm², 104 atoms before the gas, 1×1 k-points and 540 eV", "whole_molecule": {"held_by": "1 hydrogen bond between its H and the face's O", "shortest_distances_Å": {"its H to the face's O": 2.25}, "bader_charge_of_the_bound_molecule_e": 0.02, "binding_energy_eV": {"r²SCAN+rVV10": -0.46, "rev-vdW-DF2": -0.42, "optB88-vdW": -0.58, "HSE06-D3(BJ)": -0.55, "ωB97M-V": -0.51, "spread": "0.16 eV (35%)"}, "vibrations": "calculated", "desorption": {"log10_rate_constant_per_second": {"r²SCAN+rVV10": [12.5, "at once", "at once"], "rev-vdW-DF2": [12.9, "at once", "at once"], "optB88-vdW": [11.0, 12.1, 12.8], "HSE06-D3(BJ)": [11.3, 12.3, 13.0], "ωB97M-V": [11.8, 12.7, "at once"], "spread": [1.9, null, null]}}}, "fastest_reaction_by_r²SCAN+rVV10_at_250_C": {"equation": "Si–H* + aniline → Si–NHPh* + H₂", "sort": "coupling of its N–H with the face's Si–H, which frees H₂", "lengths_at_its_top_Å": {"Si–H, parting": 1.79, "N–H, parting": 1.22, "H–H, forming": 1.11, "N–Si, forming": 1.89}, "reaction_energy_with_the_by_product_in_the_gas_eV": {"r²SCAN+rVV10": -0.75, "rev-vdW-DF2": -0.67, "optB88-vdW": -0.82, "HSE06-D3(BJ)": -0.75, "ωB97M-V": -0.78, "spread": "0.15 eV (20%)"}, "desorption_barrier_of_the_by_product_eV": {"r²SCAN+rVV10": 0.05, "rev-vdW-DF2": 0.06, "optB88-vdW": 0.08, "HSE06-D3(BJ)": 0.07, "ωB97M-V": 0.06, "spread": "0.03 eV"}, "vibrations": "calculated", "log10_prefactor_per_second_at_250_C": 11.9}, "other_reactions": [{"equation": "aniline → NHPh* + H*, by N–H scission, opening one of the face's Si–O bonds", "r²SCAN+rVV10": {"reaction_energy_eV": 0.93}, "notes_on_the_results": {"doubts": ["At 250 °C its product mostly falls back."]}}]}}, "inhibitor_layers": {"Cu(111)": {"form": "a layer of C₆H₆N from aniline, held by N–Cu bonds (aniline → C₆H₆N* + ½ H₂)", "height_Å": 6.4, "bonds_to_the_face": {"N–Cu": {"for_each_molecule": 2.0, "mean_Å": 2.04}}, "share_of_the_face_hidden_from_above": 1.0, "widest_opening_from_above_Å": 0.1, "widest_opening_with_one_missing_Å": 1.8, "energy_of_adding_the_first_eV": {"r²SCAN+rVV10": -0.46, "rev-vdW-DF2": -0.1, "optB88-vdW": -0.18, "spread": "0.36 eV (78%)"}, "loss_by_H₂O": {"equation": "C₆H₆N* + H₂O → aniline + OH*", "doubts": ["Some of these results are doubtful; see the notes after them."], "reaction_energy_with_the_by_product_in_the_gas_eV": {"r²SCAN+rVV10": 0.24, "rev-vdW-DF2": 0.18, "optB88-vdW": 0.34, "spread": "0.16 eV (67%)"}, "the_same_with_the_product_settled_to_a_lower_form_which_the_rates_do_not_use_eV": {"r²SCAN+rVV10": 0.1, "rev-vdW-DF2": 0.03, "optB88-vdW": 0.17, "spread": "0.14 eV (140%)"}, "vibrations": "calculated", "log10_rate_per_molecule_per_second": {"r²SCAN+rVV10": [0.7, 0.9, 1.0], "rev-vdW-DF2": [-0.9, -0.4, 0.0], "optB88-vdW": [-0.5, 0.0, 0.3], "spread": [1.6, 1.3, 1.0]}, "notes_on_the_results": {"doubts": ["The layer is crowded, in that its weakest molecule gains 0.6 eV less than a lone one in r²SCAN+rVV10. Any one molecule's loss can relieve that, so a fast loss may only thin the layer."]}}, "notes_on_the_results": {"doubts": ["At 200 °C, with the inhibitor at 100 Pa and what it gives off at 0.1 Pa, this layer's free energy is about 1.2 eV a cell above that of the clean face, by r²SCAN+rVV10 and a lone molecule's thermal terms. So it would fill only with more of the inhibitor, or less of that gas."]}}, "H-terminated cristobalite": {"no_layer": "No layer was built, since by r²SCAN+rVV10 the whole molecule leaves within a second even at 100 °C, and no reaction that was found would leave a lasting product within an hour at 1 kPa and up to 400 °C."}}, "precursor_on_a_layer_with_one_molecule_missing": {"Cu(111)": {"note": "These take the layer as given, though r²SCAN+rVV10 doesn't show it to stay at 350 °C.", "cell": "1.48 nm², with 199 atoms in the slab and its layer, 2×2 k-points and a cutoff of 510 eV", "not_searched": ["The products of scission of its Hf–Cl bond didn't keep their bonds as DFT relaxed them."], "whole_molecule": {"held_by": "no bond or hydrogen bond, going by distances", "shortest_distances_Å": {"its Hf to an inhibitor's H": 3.23}, "height_of_its_Hf_above_the_undisturbed_layer's_highest_heavy_atom_Å": 3.1, "bader_charge_of_the_bound_molecule_e": -0.01, "binding_energy_eV": {"r²SCAN+rVV10": -0.38, "rev-vdW-DF2": -0.32, "optB88-vdW": -0.5, "spread": "0.18 eV (47%)"}, "vibrations": "estimated", "desorption": {"log10_rate_constant_per_second": {"r²SCAN+rVV10": ["at once", "at once", "at once"], "rev-vdW-DF2": ["at once", "at once", "at once"], "optB88-vdW": [11.8, 12.8, "at once"]}}}}}, "run_times": {"about": "Measured hours of all the calculations that this pair draws on, most of which other records share. A card is a GPU.", "programs": ["dft", "dft", "PET-MAD-S 1.6.0", "dft-python", "simple-dftd3 1.7"], "r²SCAN+rVV10": {"core_hours": 851.58}, "rev-vdW-DF2": {"core_hours": 160.06}, "optB88-vdW": {"core_hours": 161.09}, "HSE06-D3(BJ)": {"core_hours": 32.82}, "ωB97M-V": {"core_hours": 63.88}, "searches, and other runs": {"core_hours": 665.69, "card_hours": 0.18}}}